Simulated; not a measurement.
{"formula": "Sc2AuGa2", "space_group": "P4/mbm", "property": "surface energy and work function", "of": {"face": "(1 1 0)", "terminations": ["half a plane of Sc, with 2 Au at 0.76 Å beneath it as cut", "half a plane of Sc, with Ga at 0.34 Å beneath it as cut"]}, "method": {"name": "r²SCAN on a slab", "program": "dft", "known_error": "In our r²SCAN tests, work functions were 0.2 eV too low on average and up to 0.7 (37 faces of 16 crystals), and five elements' mean surface energies within 21% of measurement; compounds' are untested."}, "notes": ["The surface stress is rough: in our test on one face of a metal, it went from 0.8 to 1.9 N/m with the mesh and the thickness.", "The cut leaves half of one plane on each side, and a face that ends in a whole plane can have very different values.", "The slab's two sides differ, so its energy and stress are their means, and any pair of numbers is in the order of the terminations.", "The slab is bare and stoichiometric. A learned potential (PET-OMat) chose its cut and starting positions, from which r²SCAN relaxed it, with its middle held. A reconstruction may have been missed, and no other thickness was tried.", "The values leave out spin–orbit coupling."], "caution": "Some of these results are doubtful; see the notes after them.", "structure": {"cell": {"a": 6.65, "c": 4.182}, "sites": [["Sc", "4g", 0.169, 0.669, 0], ["Au", "2b", 0, 0, 0.5], ["Ga", "4h", 0.3672, 0.8672, 0.5]], "relaxed_in": "r²SCAN", "starting_structure": "a calculated one from the Open Quantum Materials Database", "slab": {"atoms": 60, "thickness_A": 14.1, "surface_cell": {"a": 8.36, "b": 9.4, "gamma": 90.0}}}, "values": {"mean_surface_energy_J_per_m2": 1.62, "work_function_eV": [3.39, 3.68], "mean_tensile_surface_stress_averaged_over_directions_N_per_m": 0.7, "outer_atoms_move_out_from_slab_middle_A": [{"Sc": -0.04}, {"Sc": -0.2}]}, "ground_state": {"method": "r²SCAN", "program": "dft", "energy_above_hull_meV_per_atom": 2, "magnetic_order": "none"}, "notes_on_the_results": {"notes": ["Relaxing forms new Ga–Ga bonds of 2.77 Å.", "It moves Ga atoms by up to 1.0 Å, so the values are of a face that has rearranged, and may no longer end as it was cut.", "The cut breaks 15.3 Sc–Au (3.24 Å), 12.7 Sc–Ga (2.80 to 2.91 Å), 11.4 Sc–Sc (3.18 to 3.50 Å) and 10.2 Au–Ga (2.60 Å) bonds per nm², for the two new faces together.", "Another cut of this face gives 1.6 J/m², as the mean of its two sides.", "Another cut of this face gives 1.69 J/m²."]}, "run_times": {"this_property": ["The learned potential PET-OMat, first guess at the structure, which DFT may not use (10 atoms): 8 s on 4 vCPUs (AMD EPYC).", "The learned potential PET-OMat, screening and relaxations of candidate slabs, 3 runs (at most 112 atoms): from 41 s (1 face) to 4.2 min (12 faces) on 16 vCPUs (AMD EPYC), summing to 6.3 min.", "r²SCAN relaxation in a fixed cell, 6 runs (cell with vacuum): from 49 s (40 atoms, 27 k-points, 5 steps) to 4.4 min (60 atoms, 25 k-points, 7 steps) on 16 vCPUs (Intel Xeon), summing to 13 min.", "r²SCAN single point, 12 runs: from 27 s (10 atoms, 1,170 k-points) to 4.8 min (60 atoms, 49 k-points, cell with vacuum) on 16 vCPUs (Intel Xeon), summing to 16 min.", "Together these used 9.3 vCPU-hours.", "These runs were for 6 cuts of its faces together."]}}